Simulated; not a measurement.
{"formula": "Ba2CaIrO6", "space_group": "Fm-3m", "property": "surface energy and band edges", "of": {"face": "(1 1 1)", "termination": "half a plane of Ca, with Ba at 1.21 Å beneath it as cut"}, "method": {"name": "r²SCAN on a slab", "program": "dft", "known_error": "Magnets with a gap are untested, and on ten faces of other crystals ionisation energies were on average 0.8 eV too low in r²SCAN and 0.4 eV off in HSE06, and up to 1.7 and 1.1 too low."}, "notes": ["The slab was started in the crystal's magnetic order, and no other was tried at the face.", "The moments are sizes, for each element's outermost atoms, however deep those lie. Each is within a sphere whose radius is about 0.4 of its atom's shortest bond, so a change in that bond at the face changes the value by that alone.", "The cut leaves half of one plane on each side, and a face that ends in a whole plane can have very different values.", "The cut breaks 19.8 Ba–O (2.96 Å) and 9.9 Ca–O (2.26 Å) bonds per nm², for the two new faces together.", "The slab's atoms weren't shaken in DFT, so any distortion that orders the orbitals at the face may have been missed. In our tests with a U on six faces whose ions have a choice of orbitals, shaking lowered two surface energies, by 12 and 23%.", "The slab is bare and stoichiometric. A learned potential (PET-OMat) chose its cut and starting positions, from which r²SCAN relaxed it, with its middle held. A reconstruction may have been missed.", "The values leave out spin–orbit coupling.", "The remaining notes are on the crystal's structure and ground state.", "The magnetic orders were compared without spin–orbit coupling, which is strong on Ir, and can change which is lowest.", "r²SCAN can choose the wrong magnetic order, or give one to a crystal that really has none."], "caution": "The crystal's structure or ground state is in some doubt; see the notes after the results.", "structure": {"cell": {"a": 8.37}, "sites": [["Ba", "8c", 0.25, 0.25, 0.25], ["Ca", "4a", 0, 0, 0], ["Ir", "4b", 0.5, 0.5, 0.5], ["O", "24e", 0.2698, 0, 0]], "relaxed_in": "r²SCAN", "starting_structure": "a measured one from the Crystallography Open Database", "slab": {"atoms": 100, "thickness_A": 24.2, "surface_cell": {"a": 5.92, "b": 10.25, "gamma": 90.0}}}, "values": {"surface_energy_J_per_m2": 1.16, "ionisation_energy_eV": 2.73, "electron_affinity_eV": 2.19, "gap_at_face_eV": 0.53, "tensile_surface_stress_averaged_over_directions_N_per_m": 0.8, "outer_atoms_move_out_from_slab_middle_A": {"Ca": -0.2}, "moment_within_spheres_of_topmost_atoms_μB": {"Ir": 1.07}, "their_moment_within_spheres_in_the_crystal_μB": {"Ir": 1.14}}, "ground_state": {"method": "r²SCAN", "program": "dft", "energy_above_hull_meV_per_atom": 0, "magnetic_order": "antiferromagnetic"}, "notes_on_the_results": {"notes": ["A calculation of the band edges in HSE06 failed.", "The remaining notes are on the crystal's structure and ground state.", "Without a U, the gap in r²SCAN of a compound with moments on an open d shell can be several times too narrow."]}, "run_times": {"this_property": ["The learned potential PET-OMat, first guess at the structure, which DFT may not use (20 atoms): 11 s on 4 vCPUs (Intel Xeon).", "The learned potential PET-OMat, screening and relaxations of candidate slabs, 4 runs: from 2.4 min (at most 96 atoms, 1 face) to 7.8 min (at most 200 atoms, 2 faces) on 16 vCPUs (AMD EPYC), summing to 18 min.", "r²SCAN single point, 11 runs (spin-polarised): from 6 s (20 atoms, 5×5×5 k-mesh) to 6.3 min (100 atoms, 15 k-points, cell with vacuum) on 16 vCPUs (AMD EPYC), summing to 20 min.", "r²SCAN single point, 5 runs (spin-polarised): from 24 s (20 atoms, 120 k-points) to 4.8 min (60 atoms, 15 k-points, cell with vacuum) on 4 vCPUs, summing to 12 min.", "r²SCAN single point (100 atoms, 60 k-points, spin-polarised, cell with vacuum): 11 min on 32 vCPUs (AMD EPYC).", "r²SCAN single point (20 atoms, 840 k-points, spin-polarised): 5 s on one H100 GPU.", "r²SCAN relaxation in a fixed cell, 2 runs (40 atoms, spin-polarised, cell with vacuum): 2.4 min (16 k-points, 6 steps) and 15 min (12 k-points, 7 steps) on 4 vCPUs.", "r²SCAN relaxation in a fixed cell, 4 runs (spin-polarised, cell with vacuum): from 47 s (40 atoms, 49 k-points, 3 steps) to 4.2 min (100 atoms, 12 k-points, 5 steps) on 16 vCPUs (AMD EPYC), summing to 8.4 min.", "r²SCAN relaxation in a fixed cell (60 atoms, 12 k-points, spin-polarised, cell with vacuum, 6 steps): 7 s on one H100 GPU.", "r²SCAN single point with band energies, 3 runs (spin-polarised, cell with vacuum): from 3.0 min (60 atoms, 20 k-points, bands at 22 k-points) to 6.5 min (100 atoms, 15 k-points, bands at 18 k-points) on 16 vCPUs (AMD EPYC), summing to 14 min.", "r²SCAN single point with band energies, 2 runs (20 atoms, bands at 1 k-point, spin-polarised): 18 s (32 k-points) and 23 s (64 k-points) on 4 vCPUs (AMD EPYC).", "HSE06 single point with band energies (20 atoms, 32 k-points, bands at 2 k-points, spin-polarised): 47 s on 16 vCPUs (Intel Xeon Platinum 8375C).", "HSE06 single point, 2 runs (40 atoms, spin-polarised, cell with vacuum): 38 min (6 k-points) and 1.7 h (16 k-points) on 16 vCPUs (AMD EPYC).", "HSE06 single point, unfinished (60 atoms, 6 k-points, spin-polarised, cell with vacuum): 5.0 h on 16 vCPUs (AMD EPYC).", "Together these used 142 vCPU-hours and 13 s of an H100.", "These runs were for 4 cuts of its faces together."]}}